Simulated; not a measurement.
{"formula": "Cs2SnBr6", "space_group": "Fm-3m", "property": "relaxed structure and ground state", "method": {"name": "optB86b-vdW", "program": "VASP 6.6.1", "in_general": "The crystal is relaxed with density functional theory in VASP, a plane-wave PAW code, using optB86b-vdW, a nonlocal van der Waals functional, with spin. DFT starts from a learned potential's guess (PET-MAD or PET-OMat) where that lies near the starting structure, and from the starting structure too where the guess goes far. A few collinear magnetic orders are tried wherever a moment survives, and the relaxation keeps the starting symmetry unless such an order lowers it. All this is at 0 K, for perfectly ordered crystals, without zero-point energy, spin–orbit coupling or a Hubbard U. VASP gives the energies, forces and stresses, and our own optimiser moves the atoms and the cell, with the stress corrected for the finite cutoff."}, "values": {"volume_Å3_per_atom": 34.97, "density_g_per_cm3": 4.56, "formation_energy_eV_per_atom": -1.311, "band_gap_eV": 1.08, "least_direct_gap_eV": 1.08, "magnetic_order": "none"}, "structure": {"cell": {"a": 10.798}, "sites": [["Cs", "8c", 0.25, 0.25, 0.25], ["Sn", "4a", 0, 0, 0], ["Br", "24e", 0.2451, 0, 0]], "relaxed_in": "optB86b-vdW", "starting_structure": "a calculated one from the Materials Project", "before_relaxation": {"space_group": "Fm-3m", "cell": {"a": 10.986}, "sites": [["Cs", "8c", 0.25, 0.25, 0.25], ["Sn", "4a", 0, 0, 0], ["Br", "24e", 0.2394, 0, 0]]}}, "notes_on_the_results": {"notes": ["Relaxed Cs₂SnBr₆: space group Fm-3m, 9 atoms in the primitive cell, 34.97 Å³ per atom, 4.56 g/cm³", "Neighbours: Cs has 12 Br at 3.82 Å [CsBr₁₂ cuboctahedron]. Sn has 6 Br at 2.65 Å [SnBr₆ octahedron]. Br has 1 Sn at 2.65 Å and 4 Cs at 3.82 Å.", "Formation energy: −1.311 eV per atom, from bcc Cs (space group Im-3m), white Sn (space group I4_1/amd; optB86b-vdW puts this form 23 meV per atom lower than grey Sn) and solid Br₂ (space group Cmce).", "Magnetism: no moments survive from a start with parallel spins.", "Band gap (optB86b-vdW): 1.08 eV, direct, at Γ."]}, "run_times": {"this_calculation": ["VASP, optB86b-vdW single point (9 atoms, 16 k-points, spin-polarised, light settings): 44 s on 16 vCPUs (AMD EPYC).", "The learned potential PET-OMat, finite-difference Hessian to precondition DFT's relaxation, 2 runs (9 atoms): 12 s each on 4 vCPUs (AMD EPYC).", "VASP, optB86b-vdW relaxation, 2 runs (9 atoms): 1.9 min (4×4×4 k-mesh, 3 steps) and 2.8 min (16 k-points, 4 steps) on 16 vCPUs (AMD EPYC).", "VASP, optB86b-vdW single point with band energies (9 atoms, 3×3×3 k-mesh, bands at 22 k-points): 87 s on 16 vCPUs (Intel Xeon).", "Together these used 1.8 vCPU-hours."]}}